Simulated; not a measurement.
{"formula": "LiCdP", "space_group": "F-43m", "property": "the gap and the moments in a hybrid functional", "method": {"name": "a hybrid functional, starting from the crystal as relaxed in r²SCAN", "program": "dft", "settings": {"hybrid": "B3LYP"}, "run_in": "B3LYP", "as_run": ["The DFT code calculated the crystal as relaxed in r²SCAN, with no atom moved, in B3LYP, which has 20% exact exchange at every range, with parameters fitted to molecules."], "in_general": "Bands and any moments are made self-consistent in the hybrid from the ground state's magnetic order, with atoms held and without spin–orbit coupling. The less a crystal screens, the more exact exchange it needs. In our tests against 125 nonmagnetic solids' measured gaps, HSE06 was mostly nearer where PBE0 gave under 5 eV, which averaged 0.5 too wide. PBE0 was nearer above. Beyond 6.5 eV both fell short. The DFT code gives the levels and the moments, and our own scripts find the band edges among them."}, "notes": ["The DFT code calculated the crystal as relaxed in r²SCAN, with no atom moved, in B3LYP, which has 20% exact exchange at every range, with parameters fitted to molecules."], "values": {"band_gap_by_B3LYP_in_eV": 1.7}, "structure": {"cell": {"a": 6.092}, "sites": [["Li", "4a", 0, 0, 0], ["Cd", "4b", 0.5, 0.5, 0.5], ["P", "4c", 0.25, 0.25, 0.25]], "relaxed_in": "r²SCAN", "starting_structure": "a calculated one from the Open Quantum Materials Database"}, "notes_on_the_results": {"notes": ["Band gap (B3LYP): 1.70 eV, direct, at Γ. r²SCAN's own gap is 1.11 eV, and direct."]}, "run_times": {"this_calculation": ["B3LYP single point with band energies (3 atoms, 7×7×7 k-mesh, bands at 2 k-points): 10 s on 16 vCPUs (AMD EPYC)."]}}